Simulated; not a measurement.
{"film": "organosilicate glass (SiCOH) with two methyl groups to three Si", "guest": "Ta", "method": "Plane-wave PAW DFT in our DFT code, at Γ, in fixed periodic cells with one added atom of the guest. Many starts were proposed by a learned potential, and r²SCAN found every structure here, with a cutoff of 330 eV, coarse grids and a held total spin. Energies are single points at those structures, with a free spin and the program's search for lower electronic states, in r²SCAN, r²SCAN+rVV10 and PBEsol at 570 eV, and in HSE06 and DD-PBE0 at 510 eV. (The cutoffs are smooth, and the program's warnings quote their upper ends, 10% higher.) Another method may prefer another site, spin or path than r²SCAN's. DD-PBE0 is PBE0 with 1/ε∞ of exact exchange, here 0.48. A full shell with a wide gap was tested for a magnetic state only in r²SCAN. There is no spin–orbit coupling, and no thermal or zero-point term. A cell's highest filled and lowest empty Kohn–Sham levels are given where they lie at the guest, shifted for its images, which can put them outside the gap.", "cells": "The film is modelled by 5 periodic cells, with no surface, which were chosen from 12 for a low energy and a wide gap. Each was built from chosen groups, with no dangling bond, by Wooten, Winer and Weaire's bond switching on our own rough springs, at a chosen 1.45 g/cm³, so its chemistry is assumed, and a deposited film has more defects. The learned potential PET-MAD-S 1.6 then relaxed each, with or without a brief anneal, and kept whichever of 50 or more local disturbances lowered it, and r²SCAN+rVV10 relaxed it to zero stress. This record uses 4 of them.", "check_against_measurements": "We found no measured energy of solution or charge level to check these against. Ten ions' bonds in silica, two silicate glasses and As₂Se₃ were a mean of 3.7% from those in X-ray absorption, and mostly too long, which missed our mark of 3%. The measured ions have compensating charges nearby, which these lack, and six are in a glass of another composition.", "known_errors": "Cells scatter by a median 0.14 eV, and in 10 trials another seed's first search moved the stablest energy by a mean of 0.15 eV (each about 6% of a typical one), and at worst by 0.65 eV. In cells four times as large, 9 energies at charge +1 moved by a mean of 0.02 eV (about 1%), 16 at +2 by 0.10 eV (2%), and 10 at higher charges by 0.25 eV (5%), and at worst by 0.53 eV. About a tenth of charged sites have a potential that is centred away from the guest, and can be further off. VASP's r²SCAN, at the same structures, differed from 21 energies of solution by a mean of 0.04 eV (1.5%). A search twice as hard found a site over 0.1 eV lower for 16 of 81 charges, and ended that much higher for 3. Real films have rarer and deeper sites, and other defects, than a few small cells do, and their density may differ.", "film_alone": {"atoms_in_a_cell": {"Si": 27, "C": 18, "O": 45, "H": 54}, "density_g_per_cm3": 1.6, "r²SCAN_permittivity_at_Γ_as_a_median_of_three_cells": {"static": 3.08, "optical": 2.09}, "gap_at_Γ_eV": {"r²SCAN": 6.3, "r²SCAN+rVV10": 6.16, "PBEsol": 5.66, "HSE06": 7.13, "DD-PBE0": 9.95}}, "definitions": "An energy of solution is that of moving one atom from its own crystal (bcc Ta, relaxed in each semilocal method on a dense mesh), or from the vacuum, to the lowest site found in a cell. Any electrons go to or from the middle of that method's gap. A real contact sets another Fermi level, and each eV higher adds the charge × 1 eV, so a negative energy needn't mean that the metal dissolves. A charge is the whole cell's, and needn't be the guest's oxidation state. Its images are corrected by Kumagai and Oba's scheme. Charges from 0 to +2 were tried. A learned potential relaxed over 100 starts in a cell, in its voids and its bonds, and at each charge r²SCAN relaxed the lowest few and some others. The guest replaces no atom, so a slow reaction with the film could end lower. A charge has values only if r²SCAN leaves no loose electron, hole or spin in the film in at least half of the cells, though the film's own bonds may take up or give a pair of electrons. A level under 0 or over the gap lies in a band. Two of the film's atoms count as bonded up to 0.33 Å over their covalent radii's sum, unless both are Si, Ge, B or P and they share two or more N, O or C neighbours. A bond is listed as broken or made only if their distance also changes by over 0.5 Å, and a metal's contacts with metals, Si or Ge aren't listed.", "stablest_charge_at_mid-gap": {"r²SCAN": "+1", "r²SCAN+rVV10": "+1", "PBEsol": "+1", "HSE06": "+1", "DD-PBE0": "+1"}, "its_mean_energy_of_solution_eV": {"from_its_crystal": {"r²SCAN": 3.53, "r²SCAN+rVV10": 3.46, "PBEsol": 3.7}, "from_the_free_atom": {"r²SCAN": -4.38, "r²SCAN+rVV10": -4.84, "PBEsol": -5.23, "HSE06": -4.07, "DD-PBE0": -4.05}}, "references'_moments_μB": {"the_free_atom": 3.0}, "mean_charge_levels_over_the_valence_edge_eV": {"r²SCAN": {"+2/+1": 1.29, "+1/0": 3.32}, "r²SCAN+rVV10": {"+2/+1": 1.32, "+1/0": 3.31}, "PBEsol": {"+2/+1": 0.95, "+1/0": 3.16}, "HSE06": {"+2/+1": 2.11, "+1/0": 3.98}, "DD-PBE0": {"+2/+1": 4.02, "+1/0": 5.65}}, "methods_agree_on": {"the_stablest_charge": true, "the_sign_from_its_crystal": true, "the_sign_from_the_free_atom": true}, "by_charge": {"0": {"mean_from_its_crystal_eV": {"r²SCAN": 3.7, "r²SCAN+rVV10": 3.69, "PBEsol": 4.03}, "mean_from_the_free_atom_eV": {"r²SCAN": -4.21, "r²SCAN+rVV10": -4.61, "PBEsol": -4.9, "HSE06": -3.65, "DD-PBE0": -3.38}, "r²SCAN_lowest_sites": {"cell 1": {"from_its_crystal_eV": 3.69, "film's_bonds_changed": {"broken": {"Si–O": 2, "C–H": 3}, "made": {"Si–C": 1, "C–H": 2}}, "neighbours_Å": "H 1.75, O 1.88, O 1.88, Si 2.53", "guest's_Bader_charge_e": 1.89, "cell's_moment_μB": 1.0, "guest's_Hirshfeld_moment_μB": 0.81, "highest_filled_level": {"over_the_film's_valence_edge_eV": 3.2, "share_on_the_guest": 0.63}, "lowest_empty_level": {"over_the_film's_valence_edge_eV": 5.24, "share_on_the_guest": 0.56}, "atoms_within_3.6_Å_of_the_guest_xyz": "H -0.73 0.38 1.54; O 0.90 1.51 -0.65; O -0.22 -1.77 -0.58; Si -2.29 0.53 -0.94; H 1.13 1.08 2.70; Si 0.00 -2.81 -1.83; Si 0.96 3.14 -0.71; O 1.88 -2.31 1.63; H 3.41 -0.37 -0.16; O -2.32 0.27 -2.59; O -2.69 2.13 -0.82; H 2.67 1.46 1.91"}, "cell 2": {"from_its_crystal_eV": 3.64, "film's_bonds_changed": {"broken": {"Si–O": 2, "C–H": 5}, "made": {"Si–H": 1, "Si–C": 1, "C–H": 3}}, "neighbours_Å": "H 1.75, O 1.89, O 1.90, H 2.16, C 2.17", "guest's_Bader_charge_e": 2.23, "cell's_moment_μB": 1.0, "guest's_Hirshfeld_moment_μB": 0.79, "highest_filled_level": {"over_the_film's_valence_edge_eV": 3.85, "share_on_the_guest": 0.6}, "lowest_empty_level": {"over_the_film's_valence_edge_eV": 5.84, "share_on_the_guest": 0.54}, "atoms_within_3.6_Å_of_the_guest_xyz": "H 0.92 -1.42 -0.45; O 1.44 1.23 0.03; O -1.29 -0.97 1.01; H -1.18 1.58 0.90; C -0.96 0.36 -1.91; H -0.24 0.92 -2.51; H -1.89 0.95 -1.86; H 2.61 -0.53 1.34; O 0.25 0.96 2.93; Si -1.05 1.77 2.39; Si -1.19 -1.28 -2.67; H 1.67 -1.77 2.18; Si -1.83 -2.28 1.77; C 2.35 -0.93 2.32; O -1.99 -2.27 -1.66; Si 2.27 2.57 -0.35; O 0.27 -1.92 -2.98"}, "cell 3": {"from_its_crystal_eV": 3.66, "film's_bonds_changed": {"broken": {"Si–O": 3, "C–H": 3}, "made": {"Si–O": 1, "Si–C": 1, "C–H": 2}}, "neighbours_Å": "H 1.75, O 1.91, O 1.93, O 2.53, Si 2.56, O 2.65", "guest's_Bader_charge_e": 2.07, "cell's_moment_μB": 1.0, "guest's_Hirshfeld_moment_μB": 0.82, "highest_filled_level": {"over_the_film's_valence_edge_eV": 3.05, "share_on_the_guest": 0.65}, "lowest_empty_level": {"over_the_film's_valence_edge_eV": 5.1, "share_on_the_guest": 0.57}, "atoms_within_3.6_Å_of_the_guest_xyz": "H -1.35 0.67 -0.88; O 0.98 1.56 0.50; O -0.42 -1.88 -0.04; O -1.51 -0.16 2.03; Si 1.43 -0.28 -2.10; O 2.19 -0.94 1.14; O 2.89 -0.84 -1.48; Si -0.64 -3.24 0.81; H -2.16 2.63 0.49; H -2.88 -0.58 -1.81; Si 2.18 2.66 0.33; O 0.51 -1.37 3.14; Si -1.10 -1.47 2.99; Si 3.16 -1.56 -0.07; O 0.90 -1.41 -3.17"}, "cell 4": {"from_its_crystal_eV": 3.83, "film's_bonds_changed": {"broken": {"Si–O": 2, "C–H": 1}, "made": {"Si–C": 1}}, "neighbours_Å": "H 1.76, O 1.89, O 1.90, Si 2.57", "guest's_Bader_charge_e": 1.85, "cell's_moment_μB": 1.0, "guest's_Hirshfeld_moment_μB": 0.81, "highest_filled_level": {"over_the_film's_valence_edge_eV": 3.3, "share_on_the_guest": 0.62}, "lowest_empty_level": {"over_the_film's_valence_edge_eV": 5.26, "share_on_the_guest": 0.54}, "atoms_within_3.6_Å_of_the_guest_xyz": "H 0.98 -1.46 0.12; O 0.27 1.26 1.38; O -0.64 0.27 -1.77; Si -2.15 -0.96 1.02; Si -0.65 1.68 -2.61; O -0.36 2.81 -1.47; Si -0.52 2.62 1.84; O -3.28 0.22 0.67; H 1.92 0.29 2.81; O -2.09 2.42 1.51; H -2.49 -2.35 -0.99; H 2.72 -1.10 2.08"}}}, "+1": {"mean_from_its_crystal_eV": {"r²SCAN": 3.53, "r²SCAN+rVV10": 3.46, "PBEsol": 3.7}, "mean_from_the_free_atom_eV": {"r²SCAN": -4.38, "r²SCAN+rVV10": -4.84, "PBEsol": -5.23, "HSE06": -4.07, "DD-PBE0": -4.05}, "r²SCAN_lowest_sites": {"cell 1": {"from_its_crystal_eV": 2.98, "charge_correction_in_that_eV": 0.52, "film's_bonds_changed": {"broken": {"Si–O": 2, "C–H": 3}, "made": {"Si–C": 1, "Si–H": 1, "C–H": 1}}, "neighbours_Å": "H 1.74, O 1.84, O 1.85, C 2.16, H 2.23, O 2.23", "guest's_Bader_charge_e": 2.65, "cell's_moment_μB": 0, "highest_filled_level": {"over_the_film's_valence_edge_eV": -0.72, "share_on_the_guest": 0.14}, "lowest_empty_level": {"over_the_film's_valence_edge_eV": 3.53, "share_on_the_guest": 0.55}, "atoms_within_3.6_Å_of_the_guest_xyz": "H -1.09 0.13 1.35; O -0.47 -1.26 -1.25; O -0.13 1.74 -0.64; C 2.16 -0.14 0.01; H -2.17 0.35 -0.32; O 0.60 -1.51 1.53; H 2.46 -0.41 -1.00; H 2.67 0.78 0.27; H 0.01 1.30 2.54; Si 2.28 -1.51 1.20; H 1.68 1.55 1.92; C 0.91 1.92 2.61; Si -0.01 3.38 -0.75; Si -0.85 -2.58 -2.21; Si -0.37 -2.54 2.47"}, "cell 2": {"from_its_crystal_eV": 3.55, "charge_correction_in_that_eV": 0.51, "film's_bonds_changed": {"broken": {"Si–O": 2, "C–H": 5}, "made": {"Si–H": 1, "Si–C": 1, "C–H": 3}}, "neighbours_Å": "H 1.74, O 1.87, O 1.88, C 2.10, H 2.28, O 2.32", "guest's_Bader_charge_e": 2.64, "cell's_moment_μB": 0, "lowest_empty_level": {"over_the_film's_valence_edge_eV": 3.01, "share_on_the_guest": 0.56}, "atoms_within_3.6_Å_of_the_guest_xyz": "H 0.87 -1.39 -0.57; O 1.40 1.21 -0.26; O -1.31 -1.05 0.84; C -1.13 0.34 -1.73; H -1.44 1.65 0.64; O 0.16 0.79 2.17; H -2.17 0.61 -1.50; H -0.70 1.13 -2.36; H 2.59 -0.77 0.99; Si -1.19 1.79 2.12; H 1.58 -1.98 1.83; C 2.24 -1.13 1.96; Si -1.24 -1.27 -2.69; Si 1.58 0.24 3.00; Si -1.86 -2.34 1.67; Si 2.25 2.58 -0.60; O -1.92 -2.38 -1.73; O 0.26 -1.71 -3.09"}, "cell 3": {"from_its_crystal_eV": 3.69, "charge_correction_in_that_eV": 0.52, "film's_bonds_changed": {"broken": {"C–H": 2}}, "neighbours_Å": "H 1.72, H 1.74, C 2.07, C 2.14, O 2.18, O 2.30", "guest's_Bader_charge_e": 2.29, "cell's_moment_μB": 0, "highest_filled_level": {"over_the_film's_valence_edge_eV": -0.46, "share_on_the_guest": 0.19}, "lowest_empty_level": {"over_the_film's_valence_edge_eV": 3.27, "share_on_the_guest": 0.59}, "atoms_within_3.6_Å_of_the_guest_xyz": "H 0.80 -0.17 -1.52; H -0.96 0.57 -1.33; C -1.64 -1.19 0.41; C -0.11 2.07 0.51; O 1.71 -1.27 0.47; O 0.85 0.27 2.12; H -1.34 -1.77 1.30; H 0.75 2.50 -0.03; H -1.76 -1.89 -0.43; H -1.01 2.61 0.22; Si 0.25 1.85 2.29; Si 2.13 -0.77 2.05; Si -3.25 -0.37 0.81; Si 2.61 -2.24 -0.56; O -3.01 1.07 1.54"}, "cell 4": {"charge_correction_in_that_eV": 0.5, "film's_bonds_changed": {"broken": {"C–H": 2}}, "neighbours_Å": "H 1.73, H 1.73, C 2.13, C 2.14, O 2.23, O 2.34", "guest's_Bader_charge_e": 2.33, "cell's_moment_μB": 0, "highest_filled_level": {"over_the_film's_valence_edge_eV": -0.69, "share_on_the_guest": 0.16}, "lowest_empty_level": {"over_the_film's_valence_edge_eV": 2.96, "share_on_the_guest": 0.57}, "atoms_within_3.6_Å_of_the_guest_xyz": "H 0.92 -0.01 -1.47; H 0.18 -1.58 -0.69; C 1.90 0.55 0.79; C -0.93 1.81 -0.66; O -1.98 -0.98 0.35; O -0.18 -1.20 2.00; H -0.77 2.33 0.30; H -0.09 2.15 -1.30; H 2.28 1.28 0.06; H -0.99 -0.35 -2.45; H 1.86 1.05 1.77; Si -1.77 -1.74 1.84; H -0.01 1.40 2.87; C -1.62 -1.25 -2.51; H -1.73 1.43 2.40; Si -2.78 -1.46 -1.10; Si 3.08 -0.87 1.02; H -0.97 -2.11 -2.64"}}}, "+2": {"mean_from_its_crystal_eV": {"r²SCAN": 5.39, "r²SCAN+rVV10": 5.22, "PBEsol": 5.58}, "mean_from_the_free_atom_eV": {"r²SCAN": -2.52, "r²SCAN+rVV10": -3.08, "PBEsol": -3.35, "HSE06": -2.61, "DD-PBE0": -3.1}, "r²SCAN_lowest_sites": {"cell 1": {"from_its_crystal_eV": 5.1, "charge_correction_in_that_eV": 1.98, "film's_bonds_changed": {"broken": {"C–H": 1}}, "neighbours_Å": "H 1.72, C 2.08, O 2.17, O 2.21, O 2.24, O 2.39", "guest's_Bader_charge_e": 2.22, "cell's_moment_μB": 1.0, "guest's_Hirshfeld_moment_μB": 0.84, "highest_filled_level": {"over_the_film's_valence_edge_eV": 0.28, "share_on_the_guest": 0.67}, "lowest_empty_level": {"over_the_film's_valence_edge_eV": 1.97, "share_on_the_guest": 0.63}, "atoms_within_3.6_Å_of_the_guest_xyz": "H -1.56 0.57 0.47; C 1.20 1.54 0.73; O -0.73 -1.44 1.46; O -0.37 1.43 -1.65; O 1.42 -1.66 0.48; O -1.50 -0.71 -1.73; H 1.42 1.16 1.75; H 2.14 1.49 0.16; Si -1.80 0.81 -2.29; Si 0.47 -2.63 1.50; H 3.33 0.12 -1.08; Si -2.22 -1.43 2.31; Si 0.81 3.36 0.80; Si -1.13 -2.07 -2.68; Si 0.30 2.95 -2.05"}, "cell 2": {"from_its_crystal_eV": 5.4, "charge_correction_in_that_eV": 2.03, "film's_bonds_changed": {"broken": {"C–H": 1}}, "neighbours_Å": "H 1.74, C 2.15, O 2.18, O 2.19, O 2.22, O 2.30, O 2.59", "guest's_Bader_charge_e": 2.22, "cell's_moment_μB": 1.0, "guest's_Hirshfeld_moment_μB": 0.79, "highest_filled_level": {"over_the_film's_valence_edge_eV": 0.61, "share_on_the_guest": 0.62}, "lowest_empty_level": {"over_the_film's_valence_edge_eV": 1.61, "share_on_the_guest": 0.64}, "atoms_within_3.6_Å_of_the_guest_xyz": "H 0.25 -1.70 -0.23; C 1.27 -0.40 1.68; O 0.31 0.10 -2.16; O -2.07 -0.71 -0.03; O -1.29 0.77 1.63; O 1.84 1.21 -0.65; O -0.51 2.54 0.09; H 0.68 -1.04 2.34; H 2.14 -1.00 1.39; Si 1.35 1.43 -2.25; Si -0.75 2.36 1.71; Si -2.67 -0.16 1.45; Si 1.83 1.12 2.55; O -1.79 -1.41 -2.52; O 0.61 2.26 2.54; Si -0.75 -0.51 -3.35; Si -2.78 -1.66 -1.28"}, "cell 3": {"from_its_crystal_eV": 5.53, "charge_correction_in_that_eV": 2.02, "film's_bonds_changed": {"broken": {"C–H": 1}}, "neighbours_Å": "H 1.72, O 2.16, C 2.19, O 2.21, O 2.27, O 2.30, O 2.40", "guest's_Bader_charge_e": 2.24, "cell's_moment_μB": 1.0, "guest's_Hirshfeld_moment_μB": 0.81, "highest_filled_level": {"over_the_film's_valence_edge_eV": 0.33, "share_on_the_guest": 0.65}, "lowest_empty_level": {"over_the_film's_valence_edge_eV": 1.68, "share_on_the_guest": 0.63}, "atoms_within_3.6_Å_of_the_guest_xyz": "H -1.16 1.12 0.61; O -0.85 -1.57 1.20; C -1.63 -0.03 -1.47; O 2.16 0.30 0.35; O 0.60 0.06 2.18; O 0.55 -1.28 -1.84; O 1.10 1.62 -1.39; H -1.45 0.74 -2.22; H -2.63 0.11 -1.07; Si -1.09 -1.66 -2.08; Si -0.40 -1.12 2.79; Si 2.65 1.02 -1.10; Si 2.25 0.36 2.03; O -1.48 -2.80 -0.98; Si -1.70 -2.96 0.60; H -1.44 3.19 0.25; O 2.92 -0.21 -2.09"}, "cell 4": {"from_its_crystal_eV": 5.55, "charge_correction_in_that_eV": 1.96, "film's_bonds_changed": {"broken": {"C–H": 1}}, "neighbours_Å": "H 1.71, O 2.08, O 2.11, C 2.18, O 2.28, O 2.36", "guest's_Bader_charge_e": 2.2, "cell's_moment_μB": 1.0, "guest's_Hirshfeld_moment_μB": 0.85, "highest_filled_level": {"over_the_film's_valence_edge_eV": 0.09, "share_on_the_guest": 0.68}, "lowest_empty_level": {"over_the_film's_valence_edge_eV": 1.37, "share_on_the_guest": 0.62}, "atoms_within_3.6_Å_of_the_guest_xyz": "H -0.66 1.10 -1.13; O 0.59 -1.70 -1.06; O -0.49 1.15 1.70; C -1.94 -0.68 0.72; O 1.37 1.79 0.39; O 1.77 0.35 -1.52; H -1.91 -1.61 1.30; H -2.71 -0.77 -0.05; Si -2.17 0.73 1.87; Si 0.56 2.45 1.66; Si 2.03 -1.24 -1.91; Si 2.24 1.87 -1.02; Si -0.20 -3.22 -1.46"}}}}, "doubts": ["The cells are too small for a higher charge, which may be stabler."], "run_times": ["the guest's starting places, by geometry alone, 4 runs: 12 to 18 s each on 4 vCPUs (AMD EPYC 9755).", "relaxations with a learned potential, and not DFT, 24 runs (145 atoms): 5 to 41 s each on one shared H100.", "relaxations at each charge, in r²SCAN at the searches' cutoff, in our DFT code, 4 runs (145 atoms): 167 to 209 s each on one H100.", "relaxations at each charge, in r²SCAN at the searches' cutoff, in our DFT code, 5 runs (145 atoms): 559 to 2,201 s each on 4 vCPUs (AMD EPYC 9755).", "single points in r²SCAN, then r²SCAN+rVV10, then PBEsol, with the search for lower states, in our DFT code, 16 runs (144 to 145 atoms): 49 to 396 s each on 8 vCPUs (AMD EPYC, AMD EPYC 9755).", "single points in HSE06, then DD-PBE0, with the search for lower states, in our DFT code, 4 runs (144 atoms): 18 to 22 s each on one H200.", "relaxations of the film with the guest taken out, in r²SCAN at the searches' cutoff, in our DFT code, 4 runs (144 atoms): 463 to 1,667 s each on 4 vCPUs (AMD EPYC 9755).", "single points in r²SCAN, with the search for lower states, in our DFT code, 4 runs (144 atoms): 108 to 263 s each on 8 vCPUs (AMD EPYC 9755).", "single points in HSE06, then DD-PBE0, with the search for lower states, in our DFT code, 12 runs (145 atoms): 32 to 62 s each on one H100.", "the free atom in r²SCAN, in our DFT code (1 atoms): 185 s on 8 vCPUs (Intel Xeon).", "the free atom in r²SCAN+rVV10, in our DFT code (1 atoms): 312 s on 8 vCPUs (Intel Xeon).", "the free atom in PBEsol, in our DFT code (1 atoms): 91 s on 8 vCPUs (AMD EPYC).", "the free atom in HSE06, in our DFT code (1 atoms): 146 s on 8 vCPUs (AMD EPYC).", "the free atom in DD-PBE0, in our DFT code (1 atoms): 642 s on 8 vCPUs (AMD EPYC 9755).", "the guest's own crystal, relaxed in r²SCAN, in our DFT code (1 atoms): 25 s on 8 vCPUs (Intel Xeon).", "the guest's own crystal, relaxed in r²SCAN+rVV10, in our DFT code (1 atoms): 25 s on 8 vCPUs (Intel Xeon).", "the guest's own crystal, relaxed in PBEsol, in our DFT code (1 atoms): 19 s on 8 vCPUs (AMD EPYC)."]}